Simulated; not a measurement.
{"formula": "Zr9Re4P", "space_group": "P6_3/mmc", "property": "orbital make-up of the electronic states", "method": {"name": "r²SCAN, with Löwdin's projections of the states", "program": "our DFT code", "known_error": "In our tests on 61 crystals, our DFT code and VASP agreed within 0.05 eV on a centre and 1 point on a share nine times in ten, but another choice of orbitals often changes a share by 10 to 60% of itself, and typically moves a centre by 0.1 eV, or by 0.3 for an early metal's d and 0.7 for a metal's p."}, "notes": ["Our DFT code projects the states on free atoms' orbitals, made orthogonal by Löwdin's method, and our own script averages over energy, so counts and shares are approximate.", "A shell's centre is the mean energy of the middle 80% of its filled states, over all its element's atoms, and its marks are the means around their 10% and 90% points. Its count includes its share of the bonds, so a formally empty shell has one too.", "Energies are from the Fermi level, and states are counted down to −12 eV, or −17 for Zr 4d and P 3p. A shell may have gaps between its marks, so its centre is a mean and needn't be a level. Weight in a distant band can pull a mark far out, and the centre too.", "Densities of states are of both spins, and are converged to about 5%, except beside narrow peaks and in dips. Those at the Fermi level are averaged over about 0.1 eV, so beside a steep edge they take in its tail.", "The rest of the states lies in shells that aren't named, such as most elements' outer s, or in no orbital, as between the atoms. Most metals' empty p shells aren't projected on, so their neighbours' counts and shares take in part of that weight.", "These states are calculated without spin–orbit coupling, which would split Re 5d."], "caution": "The crystal's structure or ground state is in some doubt; see the notes after the results.", "values": {"filled_shells": {"Zr 4d": {"electrons_per_atom": 3.0, "centre_eV": -1.87, "lower_mark_eV": -4.3, "upper_mark_eV": -0.4}, "Re 5d": {"electrons_per_atom": 5.9, "centre_eV": -2.72, "lower_mark_eV": -4.8, "upper_mark_eV": -0.9}, "P 3p": {"electrons_per_atom": 3.8, "centre_eV": -4.25, "lower_mark_eV": -5.2, "upper_mark_eV": -2.1}}, "states_at_the_fermi_level_per_eV_per_atom": 0.92, "mean_states_per_eV_per_atom_in_ranges_from_the_fermi_level": {"−1.5 to 0 eV": 0.88, "−0.3 to 0 eV": 0.76, "0 to 0.3 eV": 1.04, "0 to 1.5 eV": 1.04}, "shares_at_the_fermi_level_percent": {"Zr 4d": 71, "Re 5d": 17, "P 3p": 1, "the rest": 12}, "states_at_the_fermi_level_per_eV_per_atom_of_its_element": {"Zr 4d": 1.01, "Re 5d": 0.54, "P 3p": 0.067}}, "structure": {"cell": {"a": 8.584, "c": 8.737}, "sites": [["Zr", "6h", 0.5379, 0.0758, 0.25], ["Zr", "12k", 0.1963, 0.3926, 0.0484], ["Re", "2a", 0, 0, 0], ["Re", "6h", 0.8939, 0.7878, 0.25], ["P", "2c", "1/3", "2/3", 0.25]], "relaxed_in": "r²SCAN", "starting_structure": "a calculated one from the Materials Project"}, "ground_state": {"method": "r²SCAN", "program": "our DFT code", "energy_above_hull_meV_per_atom": 20, "magnetic_order": "ferromagnetic", "kind_of_order_is_decided_in_this_method": false}, "notes_on_the_results": {"notes": ["Within 1.5 eV of the Fermi level the density of states, per eV and atom and averaged over about 0.1 eV, is highest (1.38) at +0.95 eV. Within 1.5 eV of the Fermi level it is lowest (0.51) at −0.40 eV.", "The remaining notes are on the crystal's structure and ground state.", "The magnetic order is undecided, since the lowest states are too close to rank with confidence. DFT often gives a metal weak moments that the real one lacks, so this one's may not be real."]}, "run_times": {"this_property": ["Our DFT code, r²SCAN single point with density of states (28 atoms, 100 k-points, 648-point k-mesh for the density of states, spin-polarised): 2.4 min on 16 vCPUs (AMD EPYC)."]}}